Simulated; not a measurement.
{"film": "amorphous In–Ga oxide (In:Ga = 1:1)", "defect": "one added H", "method": "Plane-wave PAW DFT in VASP 6.6.1, with the potentials In_d, Ga_d_GW, Zn, O and H, at 450 eV, in a periodic amorphous cell of about 72 metal atoms, made self-consistent at the one k-point (¼, ¼, ¼). Each run begins with a rough one in PBEsol, which in a charged cell gives a BRMIX warning, as it starts from neutral atoms. Every run is a single point at a structure that r²SCAN relaxed in our DFT code, in a cell that a learned potential had quenched. A defect's structure is a minimum from a search about one site. It needn't be the lowest there, nor its charge the stable one. The cell has one defect for about 100 O, and a uniform background cancels any charge. Its O are matched to the perfect film's by the least movement, which also names any vacant site, and a distance from the defect is from the nearest of that site and its H. r²SCAN and LAK are meta-GGAs, and HSE06 is a screened hybrid. A quadrupole coupling, as NMR sees it, is C_Q = eQV_zz/h, where V_zz is the largest principal value in size of the electric field gradient at the nucleus, with the atoms at rest and no spin. η is that tensor's asymmetry, from 0 to 1, and near 1 the sign of C_Q means little. Q is 2.85783 for ²H, −25.58 for ¹⁷O, 772 for ¹¹⁵In, 107 for ⁷¹Ga and 122 for ⁶⁷Zn, in mb (Pyykkö, Mol. Phys. 116, 1328, 2018), the last good to 8%. The cores are frozen, so their polarisation is left out. The atoms described are any H, any hydroxyl's O, the nearest metal to any H on metal and, where electrons are trapped, the nearby metal or pair of metals whose spheres gain most s electrons in r²SCAN. Beside an H, those must also match the metals that hold the electrons in our DFT code. If that leaves no O or no metal, the most changed one is added, which is that within 4 Å whose 1s level the defect moves most, up or down. In, Ga and Zn count as bonded to O within 2.65, 2.35 and 2.5 Å, and to H within 2.45, 2.2 and 2.25, and H to O within 1.3.", "film's_making": "The film is modelled by 8 cubic, periodic and stoichiometric cells of 180 atoms, with no surface and no hydrogen of their own. A learned potential cooled each from a melt, at 10 K/ps from 1,900 to 700 K, at no pressure. r²SCAN relaxed the cells to zero pressure, though a cube keeps a shear stress of about 1 GPa, and aged them: it put a vacancy (neutral, and +2) or a proton at each O, or a hydride beside each metal atom, relaxed, undid that and relaxed again, and kept any form that was over 0.04 eV lower with no O–O or metal–metal bond. A wider search can still find lower ones. A sputtered or ALD film isn't made so, and its structure may differ.", "known_errors": "Against PySCF's r²SCAN with all electrons in 11 small molecules, the gradients at In, Ga and Zn were on average 10 to 12% too small with the usual potentials, and 2 to 4% with semicore ones, which free the next s and p shells. With either they were about 4% too small at O, and 3% too large at H. In four cells of amorphous InGaZnO₄, semicore potentials raised In's by 10%, Ga's by 9% and Zn's by 4%. No value here is corrected for that. In five defects' cells with the usual potentials, a cutoff of 600 eV or four k-points moved an element's in r²SCAN by under 1% on average. No larger cell was tried, and no second code has repeated a film.", "lab_check": "Against seven measured couplings of Zn, Ga and O in crystalline oxides and hydroxides, r²SCAN's median miss was 20%, which misses our bar of 15%, LAK's 20% and HSE06's 18%. r²SCAN's were 20 to 26% too small at three Ga, 43% at the one Zn, and up to 17% too large at three O. With semicore potentials, which we tried afterwards, its median miss was 18%. We found none at In or H, or in a film.", "series": "Quadrupole couplings: added H atoms in amorphous In–Ga oxide (In:Ga = 1:1)", "cell": {"name": "cell 5, site 125", "atoms_with_no_defect": "In36 Ga36 O108", "side_Å": 13.21, "film's_density_g/cm³": 6.02}, "charge": "+1", "hydrogen_is": "a hydroxyl", "atoms_within_4_Å_of_the_defect_or_described_below,_by_their_numbers_in_this_cell,_xyz_in_Å": "H 180: 0.00 0.00 0.00; O 169: 0.64 0.80 -0.18; O 91: -0.98 -1.06 -0.03; Ga 60: -0.38 2.37 0.14; Ga 59: -1.47 -1.49 1.66; In 31: -2.18 -0.09 -1.70; In 5: 2.64 0.61 0.62; O 149: -0.41 -1.10 -2.53; O 147: -2.06 1.84 -0.40; In 30: 0.04 -2.59 -1.07; In 9: 1.36 0.07 -2.58; O 152: -2.17 0.14 2.34; O 75: -0.10 -1.31 2.92; O 145: 3.06 0.05 -1.39; O 178: -0.42 2.73 1.98; O 125: 2.00 1.37 2.53; O 130: 0.00 1.53 -3.29; O 164: 2.11 -2.95 -0.99; O 120: 0.55 3.66 -0.73; O 104: -3.88 -0.17 -0.47; Ga 62: -1.08 0.15 3.81", "nuclei": [{"nucleus": "²H of atom 180", "is": "a hydroxyl's H", "neighbours_(and_how_many_O_each_metal_has)": "nearest O at 1.040 and 1.44 Å; its O has Ga at 1.89 Å (4 O), In at 2.16 Å (5 O), In at 2.61 Å (6 O)", "C_Q_MHz": {"r²SCAN": 0.117, "LAK": 0.111, "HSE06": 0.115}, "η": {"r²SCAN": 0.1, "LAK": 0.1, "HSE06": 0.1}}, {"nucleus": "¹⁷O of atom 169", "is": "a hydroxyl's O", "neighbours_(and_how_many_O_each_metal_has)": "Ga at 1.89 Å (4 O), In at 2.16 Å (5 O), In at 2.61 Å (6 O); H at 1.040 Å", "from_the_defect_Å": 1.04, "in_the_perfect_film": "Ga at 1.83 Å (4 O), In at 2.08 Å (5 O), In at 2.22 Å (6 O)", "moved_from_there_Å": 0.24, "in_the_perfect_film_in_r²SCAN": {"C_Q_MHz": 5.4, "η": 0.43}, "C_Q_MHz": {"r²SCAN": 3.53, "LAK": 3.46, "HSE06": 3.65}, "η": {"r²SCAN": 0.52, "LAK": 0.66, "HSE06": 0.48}}, {"nucleus": "⁷¹Ga of atom 60", "is": "the most changed metal within 4 Å", "neighbours": "O at 1.81, 1.84, 1.88 and 1.89 Å; nearest metal Ga at 3.18 Å", "from_the_defect_Å": 2.4, "in_the_perfect_film": "O at 1.83, 1.84, 1.86 and 1.91 Å; nearest metal Ga at 3.20 Å", "moved_from_there_Å": 0.17, "in_the_perfect_film_in_r²SCAN": {"C_Q_MHz": 15.1, "η": 0.08}, "C_Q_MHz": {"r²SCAN": -15.4, "LAK": -15.5, "HSE06": -16.2}, "η": {"r²SCAN": 0.31, "LAK": 0.32, "HSE06": 0.32}}], "other_atoms_within_4_Å": {"columns": "the atom (and its neighbours), its distance from the defect in Å, C_Q in MHz in the perfect film in r²SCAN, the same here in r²SCAN, LAK and HSE06, and η here in r²SCAN", "rows": ["O 91 (In2Ga) 1.44 5.57 2.44 2.15 2.65 0.78", "Ga 59 (4 O) 2.67 25.3 22.0 22.2 22.8 0.73", "In 31 (6 O) 2.77 177 182 180 189 0.69", "In 5 (5 O) 2.78 -183 173 171 184 0.46", "O 149 (In4) 2.79 1.52 1.30 1.28 1.33 0.67", "O 147 (In2Ga2) 2.79 -3.21 -3.28 -3.10 -3.41 0.51", "In 30 (5 O) 2.80 281 -232 -230 -244 0.98", "In 9 (6 O) 2.92 -201 255 253 266 0.76", "O 152 (InGa2) 3.20 5.46 5.42 5.03 5.67 0.69", "O 75 (Ga3) 3.20 5.23 5.16 4.72 5.40 0.58", "O 145 (In3) 3.36 4.68 5.09 4.68 5.40 0.73", "O 178 (Ga3) 3.40 6.09 6.03 5.64 6.23 0.15", "O 125 (InGa2) 3.50 5.15 5.19 4.80 5.43 0.14", "O 130 (InGa2) 3.63 3.89 3.98 3.77 4.18 0.47", "O 164 (InGa2) 3.76 5.02 5.00 4.71 5.18 0.27", "O 120 (In2Ga) 3.77 4.96 4.78 4.49 4.98 0.28", "O 104 (In2Ga) 3.91 4.46 4.56 4.11 4.86 0.59", "Ga 62 (4 O) 3.96 -26.0 -25.7 -26.0 -26.9 0.85"]}, "run_times": ["r²SCAN ground state, with core levels and field gradients, in VASP, 2 runs (180 to 181 atoms): 642 to 792 s each on 16 vCPUs (AMD EPYC, Intel Xeon).", "LAK ground state, with core levels and field gradients, in VASP (181 atoms): 1,099 s on 16 vCPUs (AMD EPYC).", "HSE06 ground state, with core levels and field gradients, in VASP (181 atoms): 2,186 s on 16 vCPUs (AMD EPYC)."]}